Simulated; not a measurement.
{"formula": "Zr6ON2", "space_group": "Pnnm", "property": "plasma frequency and Fermi velocity", "method": {"name": "r²SCAN", "program": "The DFT code and BoltzTraP2 26.3.1", "known_error": "In our tests on 28 metals, its plasma frequencies missed the measured ones by 13% in the median and were mostly too high, most of all in the magnets Fe and FeSn, at 1.7 and 2.6 times the measured."}, "notes": ["BoltzTraP2 interpolated the bands from 855 irreducible k-points. The sums over the Fermi surface are at 300 K, without spin–orbit coupling. The plasma frequency is Drude's, unscreened. All electrons are taken to have one mean free path λ, which isn't calculated. Correlations that make electrons heavier are left out."], "values": {"plasma_frequency_eV": 2.22, "rms_fermi_velocity_1e5_m_per_s": 2.07, "resistivity_times_mean_free_path_1e-16_ohm_m2": 23.2, "lowest_plasma_frequency_eV": 1.83, "highest_plasma_frequency_eV": 2.48, "resistivity_times_mean_free_path_along_best_axis_1e-16_ohm_m2": 19.1, "resistivity_times_mean_free_path_along_worst_axis_1e-16_ohm_m2": 36.0}, "structure": {"cell": {"a": 5.198, "b": 5.662, "c": 9.851}, "sites": [["Zr", "4g", 0.2396, 0.3345, 0], ["Zr", "8h", 0.2515, 0.8352, 0.17], ["O", "2a", 0, 0, 0], ["N", "4f", 0, 0.5, 0.1643]], "relaxed_in": "r²SCAN", "starting_structure": "a calculated one from the Alexandria database"}, "ground_state": {"method": "r²SCAN", "program": "dft", "energy_above_hull_meV_per_atom": 35, "magnetic_order": "none"}, "notes_on_the_results": {"notes": ["The plasma frequency is 2.48 eV along b, 2.30 along a and 1.83 along c, with a root mean square of 2.22.", "The resistivity times λ is 19.1 × 10⁻¹⁶ Ω m² along a, 20.3 along b and 36.0 along c, with a harmonic mean of 23.2."]}, "run_times": {"this_property": ["r²SCAN single point with band energies, 7 runs (18 atoms, 150 k-points): from 13 s (bands at 56 k-points) to 44 s (bands at 855 k-points) on 16 vCPUs (AMD EPYC), summing to 3.0 min.", "BoltzTraP2, band interpolation and Boltzmann transport, 4 runs (18 atoms): from 3 s (9 bands, 56 irreducible k-points) to 4 s (11 bands, 855 irreducible k-points) on 4 vCPUs (AMD EPYC), summing to 13 s.", "Together these used 48 vCPU-minutes."]}}